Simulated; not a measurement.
{"formula": "SiP2O7", "space_group": "P6_3/m", "property": "point defect", "of": {"defect": "Al on Si's site"}, "method": {"name": "HSE06 supercell at one k-point, with the atoms held where r²SCAN left them after a search in PBEsol, and corrected for its size", "program": "VASP 6.6.1, with our DFT code for the band gap and the permittivities, and pydefect 0.10.1 for the correction", "known_error": "Only two deep acceptors' levels were checked, which were 0.06 and 0.13 eV deeper than measured; it binds localised holes less deeply than our study in r²SCAN, by up to 2 eV in the widest gaps."}, "notes": ["Charges from +3 to −1 were calculated, in a supercell of 80 atoms whose images lie 9.4 Å apart. There, at one mean-value k-point, away from Γ, VASP relaxed 14 defect structures with PBEsol, and then, with r²SCAN, the best at each charge that the defect held. A relaxation stops, often at its first step in the second functional, once it is predicted to gain under 4 meV more in the first or 8 meV in the second, and that gain is counted. One that runs out of steps may have up to 50 meV left. The size correction (after Kumagai and Oba) uses a static permittivity of 5.6 to 6.1 by axis.", "Only the nearest neighbours are listed, so longer bonds may be left out.", "The remaining notes are on the crystal's structure and ground state.", "A real form can lie above another if it is made at high pressure or temperature. DFT can also misrank two forms, as r²SCAN puts rutile above anatase, and hcp Co above bcc.", "The gap in r²SCAN is typically 20 to 30% too narrow, by our tests."], "caution": "Some of these results are doubtful; see the notes after them.", "structure": {"cell": {"a": 4.718, "c": 12.032}, "sites": [["Si", "2b", 0, 0, 0], ["P", "4f", "1/3", "2/3", 0.12], ["O", "2c", "1/3", "2/3", 0.25], ["O", "12i", 0.0637, 0.3298, 0.086]], "relaxed_in": "r²SCAN", "starting_structure": "a measured one from the Crystallography Open Database"}, "values": {"host_band_gap_eV": 8.19, "stable_charges": [0, -1], "further_charges_may_be_stable": true, "transition_levels": [{"charges": "0/-1", "above_valence_band_eV": 0.84, "below_conduction_band_eV": 7.35}]}, "ground_state": {"method": "r²SCAN", "program": "our DFT code", "energy_above_hull_meV_per_atom": 6, "magnetic_order": "none"}, "notes_on_the_results": {"notes": ["VASP then ran HSE06 on two of the defect's structures and on the perfect cell, with the atoms held. Those are the states that were stable in r²SCAN or might become so, and the hybrid hasn't tested any other charge. The valence-band top is the perfect cell's highest level, moved by r²SCAN's step from its k-point to the true top, and the gap of 8.2 eV is HSE06's by our DFT code.", "As the Fermi level rises through the gap, the defect's charge goes from 0 to −1. (0/−1) lies 0.84 eV above the valence-band top and 7.35 eV below the conduction-band bottom. No positive state was found to be stable in the gap (but no starting structure put a second hole into the first one's distortion).", "Counting from the valence-band top, the study from r²SCAN's energies, in the same gap, has (0/−1) at 2.02 eV. That study's energy at a charge of 0 isn't plain r²SCAN's, whose self-interaction tends to spread a carrier. The trapped hole's energy is taken from its orbital, as calculated in the same structure without that carrier.", "At a charge of −1, it has 6 O at 1.86 Å, where Si had 6 O at 1.77 Å. At a charge of 0, with one unpaired electron and 73% of the atoms' spin on one O, it has 6 O at 1.80 to 2.05 Å, where Si had 6 O at 1.77 Å.", "With self-interaction taken out, the study in r²SCAN traps a hole 2.02 eV from the valence-band top, at a charge of 0. Methods can differ by half an eV or more on such a carrier, even on one structure.", "HSE06 often makes so wide a gap too narrow, by a few tenths of an eV or, in the widest, by over 2 eV, so levels may lie further from one edge or both than is given, and one just inside the true gap may be missed.", "The remaining notes are on the crystal's structure and ground state.", "The crystal's relaxation began in space group P6_3 with 20 atoms in the primitive cell, and ended within 0.03 Å of the higher symmetry of space group P6_3/m.", "The crystal lies 6 meV per atom above another structure of this formula, a measured one (COD 8103663) in space group P2_1/c."]}, "run_times": {"this_property": ["Our DFT code, r²SCAN single point (20 atoms, 50 k-points): 8 s on 4 vCPUs (AMD EPYC).", "Our DFT code, HSE06 single point with band energies (20 atoms, 32 k-points, bands at 1 k-point): 27 s on 16 vCPUs (AMD EPYC).", "Our DFT code, r²SCAN single point with band energies (20 atoms, 108 k-points, bands at 4 k-points): 10 s on 4 vCPUs (AMD EPYC).", "Our DFT code, r²SCAN DFPT Γ-point phonons, permittivity and Born charges with their ground state (20 atoms, 50 k-points, further k-points of its own for the field's response): 24 s on 16 vCPUs (AMD EPYC).", "pydefect, finite-size charge corrections, 22 runs: 2 to 5 s each on 4 vCPUs, summing to 59 s.", "Its runs, timed or not, include those on the perfect crystal, and the semilocal search for the defect's structures."]}}